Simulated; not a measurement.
{"reaction": "SiH2Me2 + H2O → SiHMe2(OH) + H2", "what": "Exchange of H in dimethylsilane with H2O, in the gas", "ligands": {"Me": "methyl", "OH": "hydroxo"}, "about": "Each species is calculated as one uncharged molecule in vacuum, in its lowest form found, whatever its form in a real solid, liquid or vapour. Molecules are chosen to fill series, and some have never been made.", "series": ["Exchange of X in SiMe2X2 with H2O, in the gas", "Exchange of H in SiH2Z2 with H2O, in the gas", "Exchange of H in SiH2Me2 with a co-reactant, in the gas"], "method": {"program": "The DFT code, in Gaussian basis sets, with all electrons and scalar relativity (X2C).", "structures": "Shapes, conformers and spins were searched with the learned potential OrbMol-v2. The lowest few of each spin were then relaxed in PBE0-D3(BJ), which also gave the harmonic vibrations. That used x2c-TZVPPall on C and H, and the energies' basis on other atoms.", "energies": "Single points on those structures, each with a search for lower electronic states, in x2c-TZVPPall (quadruple zeta from K on) with added diffuse functions, and with no counterpoise correction. Open shells are unrestricted, and so is a singlet where that lowers it. Each species has the spin that is lowest in ωB97M-V, which is the main method. ωB97M(2) is a double hybrid.", "CCSD(T)": "On restricted Hartree–Fock orbitals, in x2c-TZVPPall, plus MP2's change on going to x2c-QZVPPall with added diffuse functions. Hf to Hg instead have cc-pwCVTZ-PP and cc-pwCVQZ-PP, with core potentials. The valence is correlated, with any shells just under it, and the rest is frozen. It isn't extrapolated to a complete basis.", "thermal_terms": "An ideal gas at 1 bar, of rigid rotors with PBE0-D3(BJ)'s unscaled harmonic vibrations. The entropy of modes under about 100 cm⁻¹ is damped by Grimme's formula. Only one conformer counts, so entropies and free energies of floppy molecules are rough. All the methods share these terms, and the spin–orbit shift.", "charges_and_bond_orders": "Intrinsic charges and spin populations come from the DFT code's own form of intrinsic atomic orbitals, and bond orders are Wiberg–Mayer indices in similar orbitals.", "spin_orbit_coupling": "Only degenerate radicals' first-order lowering is counted, from their PBE0 orbitals, or for a free atom from the DFT code's built-in PBE atom."}, "check_against_measurements": "On 30 measured exchange enthalpies (nearly all the mean, per ligand, of replacing all of a centre's halides, methyls or hydrides with HF or water), ωB97M-V is off by a mean of 5 kJ/mol (11%), and passes the marks that were set beforehand. Its changes between like molecules are 19% off, and 58 of the 58 clear ones have the right sign. The other methods' mean errors are PBE0-D3(BJ) 15% on 32, r²SCAN-D4 10% on 32, ωB97M(2) 9.7%, CCSD(T) 7.6%. Cases that the two ωB97M functionals were probably fitted to don't count for those.", "check_of_the_search": "Of 139 random reactions that were searched again, with 2.5 times the effort and other random starts, 0 of 263 species and 2 of 32 saddles came out over 4 kJ/mol lower. The largest fall in a barrier was 41 kJ/mol (13%). The reaction enthalpies moved by a mean of 0.1 kJ/mol (0.04%). That leaves out 1 whose repeat hadn't ended.", "products_less_reactants": {"enthalpy_at_298_K_kJ_per_mol": {"ωB97M-V": -86.9, "PBE0-D3(BJ)": -78.7, "r²SCAN-D4": -91.0, "ωB97M(2)": -85.8, "CCSD(T)": -87.2}, "agreement": "The 5 values agree on its sign. They span 12 kJ/mol, or 14% of ωB97M-V's.", "its_parts_kJ_per_mol": {"ωB97M-V electronic energy": -75.0, "spin–orbit shift": 0.0, "PBE0-D3(BJ) zero-point energy": -14.2, "heating to 298 K": 2.3}, "PBE0-D3(BJ)_entropy_at_298_K_J_per_mol_K": -16, "ωB97M-V_Gibbs_energy_at_1_bar_kJ_per_mol": {"298 K": -82, "500 K": -80, "700 K": -78}, "D3(BJ)_dispersion's_part_of_PBE0's_value_kJ_per_mol": -2.3}, "barrier": {"path": "One step, in the reactant's spin, in which one molecule of the co-reactant binds to the centre, and passes a hydrogen to the leaving ligand's donor atom. No other mechanism was searched, and one may be faster. Any complex of the two reactants isn't calculated here. Where a Lewis acid meets a base such as NH3 or H2O, the barrier from their complex can be higher by 100 kJ/mol or more.", "search": "It's the lowest found in 16 tries with the learned potential OrbMol-v2, refined in PBE0-D3(BJ). Only the potential's own saddle, which lies close by, was followed downhill to both sides.", "check_against_measurements": "This kind of step is unchecked, as the check had no such case. A check on 9 measured activation energies (of β-hydride elimination from alkyls of B, Al and Ga, and of the decay of SiH4, Si2H6 and GeH4) missed its marks, as only 5 gave a saddle in PBE0. With ωB97M-V added for such saddles, 9 of the same cases give one, and ωB97M-V is off by a mean of 10 kJ/mol (6.3%), and most on Si2H6, whose saddle lies under its products. Its changes between like molecules are 83% off, and too few are clear for a verdict.", "from_the_separate_reactants_to_the_saddle_without_tunnelling": {"enthalpy_at_298_K_kJ_per_mol": {"ωB97M-V": 146.3, "PBE0-D3(BJ)": 138.4, "r²SCAN-D4": 132.8, "ωB97M(2)": 153.7, "CCSD(T)": 156.8}, "agreement": "The 5 values agree on its sign. They span 24 kJ/mol, or 16% of ωB97M-V's.", "its_parts_kJ_per_mol": {"ωB97M-V electronic energy": 154.6, "spin–orbit shift": 0.0, "PBE0-D3(BJ) zero-point energy": -2.8, "heating to 298 K": -5.5}, "PBE0-D3(BJ)_entropy_at_298_K_J_per_mol_K": -139, "ωB97M-V_Gibbs_energy_at_1_bar_kJ_per_mol": {"298 K": 188, "500 K": 217, "700 K": 245}, "D3(BJ)_dispersion's_part_of_PBE0's_value_kJ_per_mol": -6.6}, "saddle_in_PBE0-D3(BJ)": {"imaginary_wavenumber_cm⁻¹": 1062, "breaking": [{"bond": "O–H", "length_Å": 1.105, "order": 0.49}, {"bond": "Si–H", "length_Å": 1.774, "order": 0.4}], "forming": [{"bond": "H–H", "length_Å": 1.163, "order": 0.28}, {"bond": "Si–O", "length_Å": 1.907, "order": 0.44}], "moving_hydrogen's_intrinsic_charge_e": 0.33, "centre's_intrinsic_charge_e": 1.06, "atoms_Å": "Si 0.000 0.000 0.000; H 1.005 -1.426 0.319; H -1.253 0.734 -0.423; C 0.013 0.357 1.840; H 0.997 0.187 2.279; H -0.696 -0.298 2.354; H -0.302 1.387 2.026; C 1.324 0.767 -1.068; H 1.164 1.844 -1.153; H 1.273 0.343 -2.074; H 2.322 0.575 -0.672; O -0.797 -1.569 -0.736; H 0.082 -1.934 -0.174; H -1.677 -1.800 -0.419"}}, "rates": {"method": "Transition-state theory for this one path, with no tunnelling or recrossing, for a free precursor molecule in 100 Pa of the co-reactant. It's capped where the step or its reverse would outrun the collisions of hard spheres 5 Å across. Where the two bind by over about 90 kJ/mol, most of the precursor can be held as their complex, and reacts more slowly than this. It's the forward rate alone, in the high-pressure limit, so a small molecule at a reactor's pressure can be far slower, and a surface far faster. The rates aren't checked against measurements, and an error of 10 kJ/mol changes one 8-fold at 300 °C. The methods share their entropies, whose error can be tenfold too, and isn't in the spread.", "200 °C": {"log10_of_the_rate_per_s": {"ωB97M-V": -13.5, "PBE0-D3(BJ)": -12.6, "r²SCAN-D4": -12.0, "ωB97M(2)": -14.3, "CCSD(T)": -14.6}, "spread_across_methods_in_powers_of_ten": 2.6, "in_ωB97M-V": {"set_by": "the saddle", "ΔH_kJ_per_mol": 146, "log10_of_the_prefactor_of_exp(−ΔH/RT)_per_s": 2.6}}, "300 °C": {"log10_of_the_rate_per_s": {"ωB97M-V": -10.6, "PBE0-D3(BJ)": -9.9, "r²SCAN-D4": -9.4, "ωB97M(2)": -11.3, "CCSD(T)": -11.6}, "spread_across_methods_in_powers_of_ten": 2.2, "in_ωB97M-V": {"set_by": "the saddle", "ΔH_kJ_per_mol": 147, "log10_of_the_prefactor_of_exp(−ΔH/RT)_per_s": 2.7}}, "400 °C": {"log10_of_the_rate_per_s": {"ωB97M-V": -8.6, "PBE0-D3(BJ)": -8.0, "r²SCAN-D4": -7.5, "ωB97M(2)": -9.2, "CCSD(T)": -9.4}, "spread_across_methods_in_powers_of_ten": 1.9, "in_ωB97M-V": {"set_by": "the saddle", "ΔH_kJ_per_mol": 147, "log10_of_the_prefactor_of_exp(−ΔH/RT)_per_s": 2.8}}}, "species": [{"species": "SiH2Me2", "name": "dimethylsilane", "formula": "C2H8Si", "spin": "singlet", "starts_relaxed": {"by the learned potential": 16, "by DFT, until clearly higher": 1}, "in_PBE0-D3(BJ)": {"bonds_to_the_centre": [{"ligand": "H", "count": 2, "distances_Å": {"Si–H": 1.491}, "bond_order": 0.94, "relaxed_force_constant_N_per_m": 275, "ligand's_intrinsic_charge_e": -0.14}, {"ligand": "Me", "count": 2, "distances_Å": {"Si–C": 1.871}, "bond_order": 0.93, "relaxed_force_constant_N_per_m": 288, "ligand's_intrinsic_charge_e": -0.28}], "angles_degrees": {"C–Si–C": [111], "C–Si–H": [110], "H–Si–H": [107]}, "centre's_charge_e": {"intrinsic": 0.84, "Bader": 2.77}, "dipole_moment_D": 0.8, "highest_filled_level_eV": -8.82, "orbital_gap_eV": 8.66, "zero_point_energy_kJ_per_mol": 236.2, "entropy_at_298_K_J_per_mol_K": 297, "strongest_harmonic_infrared_bands_[cm⁻¹,km/mol]": [[877, 70], [920, 219], [956, 93], [1276, 45], [2192, 272]], "atoms_Å": "Si 0.000 0.000 0.000; H 0.494 -1.394 -0.186; H -1.256 0.135 -0.792; C -0.367 0.297 1.811; H 0.536 0.181 2.414; H -1.112 -0.409 2.181; H -0.752 1.306 1.969; C 1.277 1.207 -0.643; H 0.927 2.236 -0.537; H 1.488 1.031 -1.699; H 2.215 1.111 -0.091"}}, {"species": "H2O", "name": "water", "formula": "H2O", "smiles": "O", "spin": "singlet"}, {"species": "SiHMe2(OH)", "name": "hydroxydimethylsilane", "formula": "C2H8OSi", "spin": "singlet", "starts_relaxed": {"by the learned potential": 24, "by DFT, until clearly higher": 2}, "in_PBE0-D3(BJ)": {"bonds_to_the_centre": [{"ligand": "H", "count": 1, "distances_Å": {"Si–H": 1.494}, "bond_order": 0.88, "relaxed_force_constant_N_per_m": 269, "ligand's_intrinsic_charge_e": -0.19}, {"ligand": "Me", "count": 2, "distances_Å": {"Si–C": 1.857}, "bond_order": 0.9, "relaxed_force_constant_N_per_m": 302, "ligand's_intrinsic_charge_e": -0.29}, {"ligand": "OH", "count": 1, "distances_Å": {"Si–O": 1.657}, "bond_order": 0.79, "relaxed_force_constant_N_per_m": 443, "ligand's_intrinsic_charge_e": -0.46}], "angles_degrees": {"C–Si–C": [112], "C–Si–H": [108, 110], "C–Si–O": [106, 111], "H–Si–O": [109]}, "centre's_charge_e": {"intrinsic": 1.25, "Bader": 2.94}, "dipole_moment_D": 1.06, "highest_filled_level_eV": -8.21, "orbital_gap_eV": 7.96, "zero_point_energy_kJ_per_mol": 252.3, "entropy_at_298_K_J_per_mol_K": 339, "strongest_harmonic_infrared_bands_[cm⁻¹,km/mol]": [[728, 82], [846, 136], [924, 207], [949, 133], [2168, 178]], "atoms_Å": "Si 0.000 0.000 0.000; H 1.080 0.996 0.269; C -0.885 -0.431 1.575; H -1.350 0.455 2.013; H -1.668 -1.169 1.387; H -0.193 -0.849 2.308; C -1.160 0.724 -1.270; H -1.971 0.029 -1.499; H -0.638 0.955 -2.201; H -1.602 1.653 -0.901; O 0.675 -1.415 -0.537; H 1.243 -1.374 -1.304"}}, {"species": "H2", "name": "hydrogen", "formula": "H2", "smiles": "[H][H]", "spin": "singlet"}], "run_times": ["search over shapes, conformers and spins, with the learned potential OrbMol-v2, 4 runs (2 to 12 atoms): 10 to 18 s each on 4 vCPUs (AMD EPYC).", "PBE0-D3(BJ) relaxations and vibrations, in the DFT code, 4 runs (2 to 12 atoms): 3 to 31 s each on 4 vCPUs (AMD EPYC).", "single points in four functionals, with PBE0's charges and bond orders, in the DFT code, 5 runs (2 to 14 atoms): 10 to 70 s each on 4 vCPUs (AMD EPYC).", "CCSD(T) in a triple-zeta basis, and MP2 in a quadruple-zeta one, in the DFT code, 2 runs (11 to 12 atoms): 11 to 18 s each on 8 vCPUs (AMD EPYC).", "CCSD(T) in a triple-zeta basis, and MP2 in a quadruple-zeta one, in the DFT code, 2 runs (2 to 3 atoms): 3 s each on 4 vCPUs (AMD EPYC).", "search for the saddle point, with the learned potential OrbMol-v2 (14 atoms): 107 s on 4 vCPUs (AMD EPYC).", "PBE0-D3(BJ) saddle search and vibrations, in the DFT code (14 atoms): 50 s on 4 vCPUs (AMD EPYC).", "CCSD(T) in a triple-zeta basis, and MP2 in a quadruple-zeta one, in the DFT code (14 atoms): 26 s on 16 vCPUs (AMD EPYC)."]}